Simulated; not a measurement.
{"formula": "SrBiO2I", "space_group": "Cmcm", "property": "infrared spectrum", "method": {"name": "r²SCAN, from the harmonic vibrations at Γ and the Born charges", "program": "dft", "known_error": "In our tests of r²SCAN on 200 measured infrared and Raman lines of 41 crystals, half of the frequencies were within 1.6% and nine in ten within 7%, soft ones worst, but no intensity was compared with a measurement."}, "notes": ["By symmetry, the optical modes are 4Ag + 5B1g + 2B2g + 4B3g, seen in Raman spectra alone; 4B1u + 4B2u + 3B3u, seen in infrared spectra alone; and Au, seen in neither.", "Only a few kinds of bond are examined in naming a mode's motion, so it may also stretch others.", "The lines are at their harmonic, transverse frequencies. Stability away from Γ wasn't calculated. Intensities are areas, averaged over directions and for a mole of the formula as it's written. A relative one has the largest as 100, and is null where symmetry forbids the line. Brackets give the direction of the field that is absorbed. Only the main shares of the kinetic energy are given.", "The values leave out spin–orbit coupling.", "The remaining notes are on the crystal's structure and ground state.", "With spin–orbit coupling a gap in r²SCAN is usually too narrow, so it needn't be nearer the real one than the gap without."], "values": {"infrared_active_lines": 11, "strongest_line_cm-1": 291, "its_intensity_km_per_mol": 1449, "total_intensity_km_per_mol": 3000, "highest_polar_longitudinal_frequency_cm-1": 563, "lines": [{"frequency_cm-1": 54, "symmetry": "B3u (∥ a)", "relative_intensity": 2, "raman_active": false, "kinetic_energy": "I 72%, Bi 17%"}, {"frequency_cm-1": 60, "symmetry": "Ag", "relative_intensity": null, "raman_active": true, "kinetic_energy": "I 99%"}, {"frequency_cm-1": 61, "symmetry": "B1u (∥ c)", "relative_intensity": 3, "raman_active": false, "kinetic_energy": "I 69%, Bi 29%"}, {"frequency_cm-1": 72, "symmetry": "B2u (∥ b)", "relative_intensity": 2, "raman_active": false, "kinetic_energy": "I 72%, Bi 22%"}, {"frequency_cm-1": 80, "symmetry": "B1g", "relative_intensity": null, "raman_active": true, "kinetic_energy": "I 94%"}, {"frequency_cm-1": 83, "symmetry": "B1g", "relative_intensity": null, "raman_active": true, "kinetic_energy": "Bi 88%"}, {"frequency_cm-1": 83, "symmetry": "B3g", "relative_intensity": null, "raman_active": true, "kinetic_energy": "I 98%"}, {"frequency_cm-1": 103, "symmetry": "B1u (∥ c)", "relative_intensity": 0, "raman_active": false, "kinetic_energy": "Sr 70%, Bi 21%"}, {"frequency_cm-1": 120, "symmetry": "B1g", "relative_intensity": null, "raman_active": true, "kinetic_energy": "Sr 93%"}, {"frequency_cm-1": 122, "symmetry": "B2u (∥ b)", "relative_intensity": 1, "raman_active": false, "kinetic_energy": "Sr 73%, Bi 26%"}, {"frequency_cm-1": 123, "symmetry": "B3g", "relative_intensity": null, "raman_active": true, "kinetic_energy": "Sr 59%, Bi 39%"}, {"frequency_cm-1": 124, "symmetry": "Ag", "relative_intensity": null, "raman_active": true, "kinetic_energy": "Sr 49%, Bi 48%"}, {"frequency_cm-1": 167, "symmetry": "Ag", "relative_intensity": null, "raman_active": true, "kinetic_energy": "Bi 50%, Sr 50%"}, {"frequency_cm-1": 168, "symmetry": "B3u (∥ a)", "relative_intensity": 7, "raman_active": false, "kinetic_energy": "Sr 72%, Bi 25%"}, {"frequency_cm-1": 181, "symmetry": "B3g", "relative_intensity": null, "raman_active": true, "kinetic_energy": "Bi 60%, Sr 39%"}, {"frequency_cm-1": 211, "symmetry": "B2g", "relative_intensity": null, "raman_active": true, "kinetic_energy": "O 100%"}, {"frequency_cm-1": 247, "symmetry": "B1u (∥ c)", "relative_intensity": 0, "raman_active": false, "kinetic_energy": "O 93%"}, {"frequency_cm-1": 261, "symmetry": "B1g", "relative_intensity": null, "raman_active": true, "kinetic_energy": "O 95%"}, {"frequency_cm-1": 291, "symmetry": "B1u (∥ c)", "relative_intensity": 100, "raman_active": false, "kinetic_energy": "O 92%", "motion": "stretches Bi–O"}, {"frequency_cm-1": 325, "symmetry": "Au", "relative_intensity": null, "raman_active": false, "kinetic_energy": "O 100%", "motion": "stretches Bi–O"}, {"frequency_cm-1": 360, "symmetry": "B3u (∥ a)", "relative_intensity": 53, "raman_active": false, "kinetic_energy": "O 88%", "motion": "stretches Bi–O"}, {"frequency_cm-1": 391, "symmetry": "B2u (∥ b)", "relative_intensity": 24, "raman_active": false, "kinetic_energy": "O 93%"}, {"frequency_cm-1": 392, "symmetry": "B2g", "relative_intensity": null, "raman_active": true, "kinetic_energy": "O 100%", "motion": "stretches Bi–O"}, {"frequency_cm-1": 426, "symmetry": "B1g", "relative_intensity": null, "raman_active": true, "kinetic_energy": "O 99%", "motion": "stretches Bi–O"}, {"frequency_cm-1": 463, "symmetry": "B3g", "relative_intensity": null, "raman_active": true, "kinetic_energy": "O 99%", "motion": "stretches Bi–O"}, {"frequency_cm-1": 524, "symmetry": "Ag", "relative_intensity": null, "raman_active": true, "kinetic_energy": "O 99%", "motion": "stretches Bi–O"}, {"frequency_cm-1": 537, "symmetry": "B2u (∥ b)", "relative_intensity": 15, "raman_active": false, "kinetic_energy": "O 97%", "motion": "stretches Bi–O"}]}, "structure": {"cell": {"a": 5.906, "b": 13.7, "c": 5.765}, "sites": [["Sr", "4c", 0, 0.093, 0.25], ["Bi", "4c", 0, 0.427, 0.25], ["O", "8e", 0.27, 0, 0], ["I", "4c", 0, 0.7558, 0.25]], "relaxed_in": "r²SCAN", "starting_structure": "a measured one from the Crystallography Open Database"}, "ground_state": {"method": "r²SCAN", "program": "dft", "energy_above_hull_meV_per_atom": 0, "magnetic_order": "none"}, "notes_on_the_results": {"notes": ["The Born charges, as means over directions and each element's atoms, are 2.71 for Sr, 3.70 for Bi, −2.49 for O and −1.44 for I. A line's dipole needn't follow from the mean Born charges, since their principal values run from 2.96 to 5.06 for Bi and from −3.46 to −1.58 for O.", "The remaining notes are on the crystal's structure and ground state.", "Without spin–orbit coupling, a wide gap in r²SCAN of an oxide of Bi is typically within about 10% of the measured edge of absorption."]}, "run_times": {"this_property": ["r²SCAN DFPT Γ-point phonons, permittivity and Born charges with their ground state (10 atoms, 36 k-points, further k-points of its own for the field's response): 19 s on 16 vCPUs (AMD EPYC)."]}}